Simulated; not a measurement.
{"formula": "BaLa2O4", "space_group": "Pnma", "property": "barrier to an ion's migration", "of": {"ion": "O", "charge": -2, "mechanism": "vacancy", "path": "the easiest"}, "method": {"name": "r²SCAN in a supercell, on paths from nudged elastic bands in the learned potential PET-MAD", "program": "The DFT code, with UPET 0.3.1 and ASE 3.30 for the paths", "known_error": "For doubly charged ions in crystals without moments we have compared only four barriers with measurements, which plain r²SCAN missed by 0.1 to 0.3 eV, three of them too low."}, "notes": ["The barrier is the least energy, above the lowest form of one isolated vacancy, at which the hops that were found join into an endless path. The energy to make the vacancy, its binding to other defects, and zero-point motion are left out.", "The supercell has 84 atoms and repeats every 10.7 Å, with the crystal's lattice held. The vacancy is made by removing O²⁻, against a uniform background charge, so no polaron goes with it.", "The potential's own figures come from structures that the learned potential PET-MAD relaxed and DFT didn't. The potential was trained on r²SCAN, and has no notion of charge.", "An element's sites are numbered in the order in which the structure lists them.", "The search follows a limited number of forms and hops, and can miss a lower path.", "Fixed settings of the search for hops, unless a run says otherwise: BFGS relaxes the defect's forms to 0.015 eV/Å or for 150 steps, whichever comes first. Each hop is first relaxed halfway along, in up to 5 of the roomiest ways past the atoms in between. Only hops that may bear on a barrier, and a few more, get a band, by one of those ways. Another way gets one only if its middle lies below that band's top, so a lower way can be missed. A band starts with 5 to 9 images between its ends, and has springs of 1 eV/Å² and the improved tangent. FIRE moves it to 0.3 eV/Å or for 25 steps, and then, with its top image climbing and looser limits for the others, to 0.04 eV/Å or for 80 steps. A band that passes a resting place is split there. A top image that hasn't settled is then moved on its own, by BFGS. A hop is given up if its ends relax to other places, if over 0.12 eV/Å is left on its top image, or if an atom jumps over 2.2 Å between images. In a larger cell BFGS relaxes each form and saddle to 0.01 eV/Å or for 110 steps, with a saddle kept from moving along its unstable mode, or along its band if none is found. It counts as lost there if its fastest atom's distance to one of its 4 nearest neighbours changes by over 0.3 Å. Any band still running 120 minutes into the search is stopped, and so is any relaxation at 180 minutes.", "Fixed settings of the denser bands in PET-MAD: up to 12 hops that still have no saddle, and may decide the easiest path or the barrier that was asked for, get such bands from two starts, and keep the lower. Those have 7 to 35 images between their ends, whatever number the run has set, and springs of 5 eV/Å². FIRE moves them whole for up to 250 steps, and only then do their top images climb, by BFGS. They are given up 220 minutes into the search, and in this potential the search's other two limits on time are 180 minutes longer than usual.", "Fixed settings of DFT's correction of a hop: it takes up to 10 quasi-Newton steps, which start from the potential's force constants and move no atom over 0.2 Å. They end once the next is predicted to change the energy by under 0.02 eV, or 0.06 after the last that is allowed, and that change is added. A saddle whose first forces reach 0.15 eV/Å (rms) is also tested by a step off it, if any step is left.", "The remaining notes are on the crystal's structure and ground state.", "The gap in r²SCAN is typically 20 to 30% too narrow, by our tests."], "caution": "Some of these results are doubtful; see the notes after them.", "structure": {"cell": {"a": 10.715, "b": 3.703, "c": 12.652}, "sites": [["Ba", "4c", 0.2508, 0.25, 0.1456], ["La", "4c", 0.0733, 0.25, 0.8851], ["La", "4c", 0.0844, 0.25, 0.3886], ["O", "4c", 0.0684, 0.25, 0.5778], ["O", "4c", 0.2852, 0.25, 0.8219], ["O", "4c", 0.3726, 0.25, 0.5164], ["O", "4c", 0.4915, 0.25, 0.2837]], "relaxed_in": "r²SCAN", "starting_structure": "a calculated one from the Materials Project"}, "values": {"barrier_eV": 0.41, "path_crosses_the_crystal": "along b", "hops_calculated_in_DFT": [{"between": "O1 and O1", "length_Å": 3.07, "saddle_above_the_lowest_form_eV": 0.41}], "energy_above_the_lowest_form_eV": {"O4": 0.0, "O1": 0.03, "O3": 0.25, "O2": 0.56}, "neighbours_of_the_moving_ion": {"at_the_limiting_saddle": "2 La at 2.25 Å and 1 Ba at 2.91 Å", "nearest_other_atom_there": "O at 2.87 Å", "nearest_La_there_had_they_not_moved": "1.96 Å", "nearest_La_when_it_is_on_its_lattice_site": "3 at 2.40 to 2.51 Å"}, "by_the_learned_potential_alone": {"barrier_without_size_correction_eV": 0.46, "energies_along_the_limiting_hop_without_size_correction_eV": [0.0, 0.1, 0.32, 0.46, 0.34, 0.12, 0.0], "limiting_hop_bows_by_Å": 0.4}}, "ground_state": {"method": "r²SCAN", "program": "dft", "energy_above_hull_meV_per_atom": 0, "magnetic_order": "none"}, "notes_on_the_results": {"notes": ["As the potential relaxes it in this supercell, without DFT, the vacancy is lowest at O1. It is 0.02 eV higher at O4, 0.20 eV higher at O3 and 0.40 eV higher at O2.", "The potential's figures are counted from its own lowest form, which it puts 0.02 eV below the one that is lowest in r²SCAN.", "The barrier isn't corrected for the strain between the defect and its periodic copies, which is often worth 0.1 eV. The potential's correction, from a cell of 168 atoms (15.4 Å), wasn't applied, since its energies shift there against each other by up to 0.13 eV, which for an anion's vacancy may come from a change of its charge in the potential, and not from strain.", "On the potential's vacancy and saddle, r²SCAN found forces of 0.08 eV/Å (rms). Relaxing them in r²SCAN moved atoms by up to 0.09 Å. That took 1 step for the vacancy and 1 step for the saddle.", "Of 18 candidate hops, the potential has a finished band for 10. With no correction for the cell's size, it has the limiting hop's top at 0.46 eV. The lowest hops that this calculation left to the potential are one from O4 to O1, of 3.26 Å, with its top at 0.62 eV; one from O1 to O3, of 3.35 Å in the ac plane, at 0.72 eV; one from O3 to O2, of 3.51 Å, at 0.85 eV. Those with no finished band include one from O3 to O3, of 3.70 Å along b, whose roughly relaxed middle lies at 1.44 eV.", "Joining hops into one network in all three directions takes 0.99 eV, by a calculation that rests partly on structures which only the potential relaxed.", "In the supercell the potential has 0.46 eV for the saddle that limits its own easiest path, and on the same structures, with no atom moved, a second potential, PET-OMat, has 0.63 eV."]}, "run_times": {"this_property": ["The learned potential PET-MAD, relaxations and nudged elastic bands for a vacancy's hops, then single points of the smaller cell in PET-OMat (83 atoms, at least 10 paths, minima and saddles relaxed again with 167 atoms): 4.1 min on 16 vCPUs (Intel Xeon).", "The learned potential PET-MAD, finite-difference Hessian to precondition DFT's steps, 5 runs (83 atoms): 56 s to 1.7 min each on 4 vCPUs, summing to 7.1 min.", "r²SCAN single point, 12 runs (83 atoms, 1 k-point, charged cell): 40 to 53 s each on 4 vCPUs (AMD EPYC), summing to 9.1 min.", "Together these used 2.2 vCPU-hours."]}}